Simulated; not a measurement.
{"formula": "KNaGe2Cl6", "space_group": "C2/c", "property": "Bader charges", "method": {"name": "r²SCAN+rVV10, with Bader's analysis of the density", "program": "our DFT code", "known_error": "In our tests on over 100 crystals, our DFT code's and VASP's mean charges of an element differed by 0.01 e in the median, and by about 0.3 e at most, in perchlorates, where our DFT code's match a calculation with all the electrons."}, "notes": ["A Bader charge is not an oxidation state: in a salt it's usually smaller, and in an alloy it also counts how the atoms share the space.", "Our own script averages the atoms' charges, and gives any maximum of the density on a bond between two like atoms of a non-metal or metalloid to those atoms.", "The remaining notes are on the crystal's structure and ground state.", "The gap of a halide in r²SCAN+rVV10 is typically 25 to 35% too narrow, by our tests."], "caution": "The crystal's structure or ground state is in some doubt; see the notes after the results.", "values": {"mean_charges_e": {"K": 0.86, "Na": 0.9, "Ge": 1.11, "Cl": -0.67}, "mean_basin_volumes_Å3": {"K": 20.4, "Na": 10.0, "Ge": 23.0, "Cl": 32.4}}, "structure": {"cell": {"a": 10.464, "b": 13.181, "c": 9.632, "beta": 119.25}, "sites": [["K", "4e", 0, 0.007, 0.25], ["Na", "4e", 0, 0.713, 0.25], ["Ge", "8f", 0.1933, 0.3023, 0.2883], ["Cl", "8f", 0.0643, 0.1455, 0.5374], ["Cl", "8f", 0.2145, 0.3599, 0.0728], ["Cl", "8f", 0.2779, 0.1363, 0.299]], "relaxed_in": "r²SCAN+rVV10", "starting_structure": "a calculated one from the Alexandria database"}, "ground_state": {"method": "r²SCAN+rVV10", "program": "our DFT code", "energy_above_hull_meV_per_atom": 40, "magnetic_order": "none"}, "notes_on_the_results": {"notes": ["The basins leave out 7% of the cell, where the density is under 0.001 electrons per bohr³.", "The remaining notes are on the crystal's structure and ground state.", "The crystal's relaxation moved far from the starting structure."]}, "run_times": {"this_property": ["Our DFT code, r²SCAN+rVV10 single point with Bader charges (20 atoms, 80 k-points): 28 s on 16 vCPUs (Intel Xeon)."]}}